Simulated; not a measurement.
{"formula": "CsScTeSe", "space_group": "R3m", "property": "effective masses", "method": {"name": "r²SCAN+rVV10 without spin–orbit coupling or phonons, as the bare bands' conductivity masses, averaged over each edge's carriers at 300 K", "program": "The DFT code and BoltzTraP2 26.3.1", "known_error": "In our tests against HSE06 with spin–orbit coupling, r²SCAN's mean masses were 8% off for the electrons of 12 semiconductors and 13% off for the holes of nine, which were mostly too light."}, "notes": ["A carrier's mass is the harmonic mean over directions.", "The distance to the next band is the least at one k-point, among the states within 0.1 eV of the edge.", "Spin–orbit coupling on its heavy atoms can change the masses markedly.", "Spin–orbit coupling splits a degenerate valence top, and can make the holes' density-of-states mass lighter.", "Values are capped at 50 mₑ. A heavier mass is only rough, and the interpolation's noise can make it far too light.", "Coordinates of k are in the reciprocal axes of the conventional cell.", "The remaining notes are on the crystal's structure and ground state.", "Without spin–orbit coupling, a narrow gap in r²SCAN+rVV10 of a compound of Sb, Te, Hg or Tl can be too wide as well as too narrow.", "With spin–orbit coupling a gap in r²SCAN+rVV10 is usually too narrow, so it needn't be nearer the real one than the gap without."], "caution": "Some of these results are doubtful; see the notes after them.", "values": {"electron_mass_mₑ": 0.67, "electron_masses_by_direction_mₑ": {"in the ab plane": 0.55, "along c": 1.2}, "electron_density_of_states_mass_mₑ": 1.7, "effective_density_of_conduction_states_at_300_K_per_cm3": 5.8e+19, "conduction_bottom_at": "zone-boundary point k = (0, 0.5, 1)", "distance_to_the_next_conduction_band_eV": 1.24, "hole_mass_mₑ": 0.59, "hole_masses_by_direction_mₑ": {"in the ab plane": 0.4, "along c": "over 50"}, "hole_density_of_states_mass_mₑ": 2.5, "effective_density_of_valence_states_at_300_K_per_cm3": 9.7e+19, "valence_top_at": "Γ", "distance_to_the_next_valence_band_eV": 0.0}, "structure": {"cell": {"a": 4.148, "c": 25.701}, "sites": [["Cs", "3a", 0, 0, 0], ["Sc", "3a", 0, 0, 0.1778], ["Te", "3a", 0, 0, 0.7785], ["Se", "3a", 0, 0, 0.5653]], "relaxed_in": "r²SCAN+rVV10", "starting_structure": "a calculated one from the Alexandria database"}, "ground_state": {"method": "r²SCAN+rVV10", "program": "dft", "energy_above_hull_meV_per_atom": 20, "magnetic_order": "none"}, "notes_on_the_results": {"notes": ["Holes, whose edge lies at Γ: 0.40 mₑ in the ab plane and 970 along c, with a harmonic mean of 0.59. Their density-of-states mass, with all bands and valleys, is 2.46 mₑ. Two bands meet at the edge, to within 5 meV.", "With spin–orbit coupling the valence top is at a point near k = (0, 0, 1.17), so the holes' masses may differ from these."]}, "run_times": {"this_property": ["r²SCAN+rVV10 single point with band energies, 5 runs (4 atoms, 100 k-points): from 3 s (bands at 1 k-point) to 17 s (bands at 254 k-points) on 4 vCPUs (Intel Xeon), summing to 56 s.", "r²SCAN+rVV10 single point with band energies, 2 runs (4 atoms, 100 k-points, bands at 320 k-points): 5 to 15 s each on 16 vCPUs.", "BoltzTraP2, band interpolation and Boltzmann transport (4 atoms, 3 bands, 717 irreducible k-points): 33 s on 4 vCPUs (AMD EPYC).", "Together these used 11 vCPU-minutes."]}}